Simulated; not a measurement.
{"step": "Ti(N(CH3)2)2* + H* → Ti(N(CH3)2)* + HN(CH3)2*", "face": "TiSi(210)", "about": "Part of a network of reactions for the thermal atomic layer deposition of TiSi on itself. The slab was cut from the crystal at rev-vdW-DF2's lattice (a = 6.520, b = 3.632, c = 4.994 Å), and is 8.2 Å thick, with its lowest 56% of atoms held and Si outermost. In rev-vdW-DF2 it had the lowest surface energy of 38 endings of 9 low-index faces that aren't polar, each in its smallest cell, at chemical potentials midway between those of the film's equilibria with its two neighbouring solids. In rev-vdW-DF2's tests of this slab with Cl, CO and an adatom, a finer k-mesh than the energies' moved an energy of adsorption by up to 0.005 eV (0.3%), a wider cell (where the site was the same) by 0.006 eV (0.4%), and more held layers by 0.03 eV (1.6%), where the percentages are of those energies' mean size.", "method": "Plane-wave PAW DFT in our DFT code. rev-vdW-DF2 made the structures and vibrations, from starts that learned potentials proposed, and r²SCAN+rVV10, optB88-vdW and RPBE are single points on those structures. optB88-vdW is close kin to rev-vdW-DF2, so their agreement shows little, and RPBE has no dispersion, so it binds large fragments too weakly. A star marks what is adsorbed. Each fragment is alone in its cell on a clean face, where a film that grows is crowded and rough. Energies are electronic, with no zero-point energy unless they say so. The slab is Ti32Si32, with its lowest 36 atoms held, in a cell of 0.97 nm² by 27.5 Å, with a dipole correction. Its k-mesh is 2×2 shifted for structures and 3×3 shifted for energies, which are extrapolated from a Gaussian smearing of 0.2 eV. Each energy had a search for lower electronic states. rev-vdW-DF2's also tested for a magnet, and the other methods have spin only where it found one. Wavenumbers are with the slab held still, so by the reduced mass the stretch of a bond to one of its atoms is too low, by up to about half where that atom is much the lighter. Reactants and products are each at their lowest found, and apart, from runs that aren't among those timed here. Atoms count as bonded within 1.22 times the sum of their covalent radii plus 0.1 Å, and hollows of different stacking aren't told apart.", "search": "The learned potential PET-MAD began 36 scans and 80 guesses with the bonds half made, and refined the lowest, which it also tried at 24 other places. Another learned potential climbed from 32 copies of the lowest tops. DFT tried 2 of the lowest paths, and a lower one may exist. Moves between sites and conformers are taken to be faster than the step. One calculator jumped between all these structures, which is the likely cause of any warning on its trajectory's energy.", "known_errors": ["Against 15 barriers of small molecules on Ru, Rh, Ir and NiAl, derived from measurements (three are those of functionals that match molecular beams, one of them RPBE), the mean absolute error was 0.41 eV (46% of the mean size) in rev-vdW-DF2, 0.50 (55%) in r²SCAN+rVV10, 0.35 (39%) in optB88-vdW and 0.16 (18%) in RPBE. On average rev-vdW-DF2 put the 7 from the gas 0.56 eV (77%) too low, the 5 splittings on the surface 0.29 eV (31%) too low and the 3 recombinations 0.28 eV (22%) too high. In rev-vdW-DF2, 29 differences between them of over 0.2 eV (0.87 on average) were 58% off, and 86% had the right sign. So rev-vdW-DF2 missed our pass mark (0.2 eV and 25%, with differences under 50% off and 85% right in sign). RPBE met it. Trends between faces are barely tested. No measured case had a halogen, a precursor or a large ligand, or was on Mo or a silicide.", "In all 26 whole reactions that were checked against tabulated enthalpies (of metal halides, carbonyls and RuO₄), all four methods put the way from the gaseous precursor to the film too far uphill, by a mean 1.6 to 1.9 eV a molecule (47% to 57% of the mean size). Their spread doesn't show this error, and how it's shared among the steps is unknown.", "A random 162 steps were searched again on PET-MAD alone, about three times as hard and from another seed. In rev-vdW-DF2 its top was over 0.1 eV lower (about 14% of a typical barrier) in 24, and that much higher in 11. Only 10 of the lower ones were converged saddles that lead to the products, and those were at most 0.5 eV lower.", "As a test of the program alone, VASP made r²SCAN+rVV10 single points on the same structures for 1099 steps of smaller fragments without spin. Its barriers differed from our DFT code's by a mean 0.004 eV (0.6% of their mean size), and by at most 0.03."], "outcome": "On the lowest proposed path DFT couldn't converge this step's saddle, so the barrier is only an estimate, which may be too high or too low. The top is no stationary point: DFT relaxed it with its reacting coordinates held where PET-MAD's path was highest, and with springs on any other bond within the adsorbate that was about to part. ", "reaction_energy_eV": {"rev-vdW-DF2": 0.7, "r²SCAN+rVV10": 0.6, "optB88-vdW": 0.66, "RPBE": 0.37, "range": "0.33 eV, 57% of their mean size (0.10 eV without RPBE)", "signs": "agree"}, "in_rev-vdW-DF2": {"apart": {"Ti(N(CH3)2)2*": "Ti to 2 Si and 3 Ti; N to 1 Ti (×2)", "H*": "H to 1 Si and 2 Ti", "Ti(N(CH3)2)*": "Ti to 3 Si and 2 Ti; N to 1 Ti", "HN(CH3)2*": "N to 1 Ti"}, "at_the_top": {"bonds_to_the_slab_Å": {"Ti1–Si(s)": [2.44, 2.7], "Ti1–Ti(s)": [2.82, 3.1], "N6–Ti(s)": [2.35]}, "own_bonds_Å": {"Ti1–C2": 2.57, "Ti1–H5": 2.13, "C2–N6": 1.46, "N6–C7": 1.47, "Ti1–N15": 1.93, "C11–N15": 1.45, "Ti1–C16": 2.62, "N15–C16": 1.46}, "bader_charge_e": 0.57, "bader_charges_e": {"Ti1": 1.17, "C2": 0.26, "N6": -1.03, "C7": 0.3, "C11": 0.35, "N15": -1.14, "C16": 0.29}, "work_function_eV": {"clean": 4.59, "with_it": 2.94}, "d_band_centre_of_the_bonded_atoms_when_clean_eV": 1.03, "moment_of_the_cell_μB": 0.81, "largest_move_of_a_slab_atom_Å": 0.31, "wavenumbers_cm-1": "36 54 70 90 94 106 122 139 153 184 195 204 234 264 290 305 317 332 388 465 536 838 895 932 1003 1031 1040 1049 1100 1103 1150 1152 1220 1225 1330 1368 1387 1394 1398 1409 1419 1422 1434 1439 1441 1460 1495 2745 2777 2831 2855 2868 2889 2896 2902 2921 2980 3004 3030 3332"}}, "notes": ["Another path has a saddle in rev-vdW-DF2, at +0.92 eV from this top."], "notes_on_the_results": {"doubts": ["The minimum just before the top, with the reactants side by side, lies 0.17 eV below them apart, so the barrier from there is that much higher."]}, "run_times": ["a search for a fragment's poses with the learned potential PET-MAD (83 atoms): 921 s on 16 vCPUs (Intel Xeon).", "a search for a step's saddles with the learned potential PET-MAD (84 atoms): 4,980 s on 16 vCPUs (Intel Xeon).", "rev-vdW-DF2 search for a saddle and its ends in our DFT code, with the learned potential PET-MAD choosing the steps (84 atoms): 6,607 s on 16 vCPUs (Intel Xeon).", "rev-vdW-DF2 relaxation of a slab in our DFT code (64 atoms): 52 s on 16 vCPUs (Intel Xeon).", "rev-vdW-DF2 single point on a slab in our DFT code, with a search for lower electronic states, 3 runs (64 to 84 atoms): 33 to 312 s each on 16 vCPUs (AMD EPYC, Intel Xeon).", "r²SCAN+rVV10 single point on a slab in our DFT code, with a search for lower electronic states, 2 runs (64 to 84 atoms): 89 to 388 s each on 16 vCPUs (AMD EPYC).", "optB88-vdW single point on a slab in our DFT code, with a search for lower electronic states, 2 runs (64 to 84 atoms): 43 to 169 s each on 16 vCPUs (AMD EPYC, Intel Xeon).", "RPBE single point on a slab in our DFT code, with a search for lower electronic states, 2 runs (64 to 84 atoms): 33 to 321 s each on 16 vCPUs (AMD EPYC, Intel Xeon).", "searches for saddles and their ends with a learned potential, and not DFT (84 atoms): 28 s on one shared H100.", "rev-vdW-DF2 force constants of an adsorbate by finite differences in our DFT code, 4 runs (84 atoms): 512 to 1,407 s each on 16 vCPUs (AMD EPYC, Intel Xeon)."]}